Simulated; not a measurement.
{"formula": "Zr3BrCl7", "space_group": "P3m1", "property": "refractive index and optical absorption", "method": {"name": "r²SCAN+rVV10 by independent particles, moved to HSE06's gap, without excitons, local fields, phonons or spin–orbit coupling", "program": "dft", "known_error": "We have no test on magnets, and in our tests on 54 other crystals with direct gaps over 1.2 eV, it missed the refractive index measured below the gap by 3% on average."}, "notes": ["In a magnet one shift for all transitions is crude, and those within an ion's own shell, which colour many such crystals, are missing. Its magnetic order, with its orbitals, has less symmetry than the given structure, and so adds to any difference between polarisations. Domains, or warmth, would average that part out. Local fields would lower the index and the absorption most for light polarised perpendicular to its layers. In our tests on four layered semiconductors, that index less the one within the layers was 0.2 to 0.6 too high, so a large birefringence may be half the real one, and a small one many times too small or of the wrong sign.", "The onsets share the error of HSE06's gap. We have no test on such magnets, and in our tests on 44 magnetic insulators of 3d metals HSE06 missed the measured gap by 0.7 eV on average.", "The remaining notes are on the crystal's structure and ground state.", "Without a U, the gap in r²SCAN+rVV10 of a compound with moments on an open d shell can be several times too narrow.", "r²SCAN+rVV10 can choose the wrong magnetic order, or give one to a crystal that really has none."], "caution": "Some of these results are doubtful; see the notes after them.", "values": {"refractive_index_at_long_wavelengths": 2.26, "electronic_permittivity": 5.12, "refractive_index_at_589_nm": 2.49, "refractive_index_at_589_nm_by_polarisation": {"across c": 2.59, "along c": 2.27}, "birefringence_at_long_wavelengths": 0.396, "birefringence_at_589_nm": 0.454, "abbe_number": null, "onset_of_direct_absorption_at_1_per_μm_eV": 1.64, "onset_above_band_gap_eV": 0.02, "onset_of_direct_absorption_at_10_per_μm_eV": 1.82, "direct_absorption_at_589_nm_per_μm": 1.6, "efficiency_of_an_ideal_solar_cell_0.5_μm_thick_by_direct_absorption_percent": 26.1}, "structure": {"cell": {"a": 7.072, "c": 6.403}, "sites": [["Zr", "3d", 0.1464, 0.8536, 0], ["Br", "1a", 0, 0, 0.3191], ["Cl", "1b", "1/3", "2/3", 0.7734], ["Cl", "3d", 0.5003, 0.4997, 0.217], ["Cl", "3d", 0.8298, 0.1702, 0.7526]], "relaxed_in": "r²SCAN+rVV10", "starting_structure": "a calculated one from the Alexandria database"}, "ground_state": {"method": "r²SCAN+rVV10", "program": "dft", "energy_above_hull_meV_per_atom": 0, "magnetic_order": "antiferromagnetic"}, "notes_on_the_results": {"notes": ["Every transition is moved up by 0.56 eV, which makes the least direct gap 1.63 eV, as in HSE06. That is also its band gap, to within 0.02 eV.", "The transition across r²SCAN+rVV10's least direct gap is weak: its Kane energy 2|p|²/m is 0.03 eV, as a mean over polarisations (0.04 across c and 0.01 along c). The first transition at that point whose mean Kane energy is 1 eV or more lies 2.28 eV higher.", "Some polarisation reaches 1 per μm at 1.63 eV, and at 1.81 eV all of them do, a spread of 0.17 eV. By axis, it is first reached at 1.63 eV across c and 1.81 eV along c.", "Up to 9 eV, the mean ε₂, smoothed by 0.1 eV, has 5 peaks, of which the lowest in energy and the most prominent are 1.8 at 1.8 eV, 6.0 at 3.4 eV, 2.8 at 5.7 eV and 6.4 at 8.5 eV.", "Light of 589 nm lies above the direct gap, so the index there is the real part of a complex one, which we haven't tested and which can change fast with the wavelength. The mean index rises by 0.4096 from 656 to 486 nm, for an Abbe number of 3.7, which doesn't count, since the crystal absorbs at or near those wavelengths.", "Sunlight (AM1.5G) offers 24.8 mA/cm² above the band gap of 1.62 eV, of which a film 500 nm thick on a mirror, with no reflection at its front, absorbs 21.5. With only the radiative loss of a perfect absorber with that gap, a film's efficiency would be 26.1%.", "The order of its spins splits polarisations that the given structure makes alike, so the spread of the onsets is unsure, and the birefringence may owe something to that order."]}, "run_times": {"this_property": ["HSE06 single point with band energies (22 atoms, 18 k-points, bands at 4 k-points, spin-polarised): 93 s on 16 vCPUs (AMD EPYC).", "r²SCAN+rVV10 single point with independent-particle optics (22 atoms, 108 k-points, 223 bands, k·p interpolation between the k-points, spin-polarised): 2.0 min on 16 vCPUs (AMD EPYC).", "r²SCAN+rVV10 single point with independent-particle optics (22 atoms, 108 k-points, 1 k-point for the optics, 63 empty bands, spin-polarised): 87 s on 16 vCPUs (AMD EPYC).", "Together these used 81 vCPU-minutes."]}}